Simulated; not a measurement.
{"formula": "ZnSe", "space_group": "F-43m", "property": "barrier to an atom's migration", "of": {"atom": "Se", "mechanism": "interstitial", "path": "the easiest that leads in all three directions"}, "method": {"name": "r²SCAN in a supercell, on paths from nudged elastic bands in the learned potential PET-MAD", "program": "The DFT code, with UPET 0.3.1 and ASE 3.30 for the paths", "known_error": "For insulators' own interstitials we have compared only four barriers with measurements, and plain r²SCAN was 0.2 to 0.4 eV too low for F in three fluorites, and 0.06 for Ag in AgBr."}, "notes": ["The barrier is the least energy, above the lowest form of one isolated interstitial, at which the hops that were found join into one network in three directions. The energy to make the interstitial, its binding to other defects, and zero-point motion are left out.", "The supercell has 54 atoms and repeats every 12.0 Å, with the crystal's lattice held. The supercell is neutral, but its interstitial may pass charge to the crystal's bands, and a real one may be charged.", "The potential's own values, the hops' lengths and the size corrections come from structures that the learned potential PET-MAD relaxed and DFT didn't. The potential was trained on r²SCAN.", "Each energy has its own size correction, for the strain between the defect and its periodic copies, which the potential finds in a cell of 324 atoms.", "For such a defect a potential can be much farther from DFT than for a simple ion in a salt.", "Fixed settings of the search for hops, unless a run says otherwise: BFGS relaxes the defect's forms to 0.015 eV/Å or for 150 steps, whichever comes first. A band starts with 5 to 9 images between its ends, and has springs of 1 eV/Å² and the improved tangent. FIRE moves it to 0.3 eV/Å or for 25 steps, and then, with its top image climbing and looser limits for the others, to 0.04 eV/Å or for 80 steps. A band that passes a resting place is split there. A top image that hasn't settled is then moved on its own, by BFGS. A hop is given up if its ends relax to other places, if over 0.12 eV/Å is left on its top image, or if an atom jumps over 2.2 Å between images. In a larger cell BFGS relaxes each form and saddle to 0.01 eV/Å or for 110 steps, with a saddle kept from moving along its band. Any band still running 120 minutes into the search is stopped, and so is any relaxation at 180 minutes.", "Fixed settings of DFT's correction of a hop: it takes up to 10 quasi-Newton steps, which start from the potential's force constants and move no atom over 0.2 Å. They end once the next is predicted to change the energy by under 0.02 eV, or 0.06 after the last that is allowed, and that change is added. A saddle whose first forces reach 0.15 eV/Å (rms) is also tested by a step off it.", "The remaining notes are on the crystal's structure and ground state.", "The gap in r²SCAN is typically 20 to 30% too narrow, by our tests."], "caution": "Some of these results are doubtful; see the notes after them.", "values": {"barrier_in_all_three_directions_eV": 0.08, "hops_calculated_in_DFT": [{"between": "two like forms of the interstitial", "length_Å": 1.68, "direction": "along ⟨110⟩", "saddle_above_the_lowest_form_eV": 0.01}, {"between": "two like forms of the interstitial", "atoms_move_by_Å": [1.62, 1.24, 1.24], "saddle_above_the_lowest_form_eV": 0.08}], "neighbours_of_the_atom_that_moves_farthest": {"at_the_limiting_saddle": "1 Zn at 2.27 Å and 2 Se at 2.55 Å", "nearest_other_atom_there": "Zn at 3.08 Å", "nearest_Zn_there_had_they_not_moved": "1.62 Å"}, "size_correction_in_the_barrier_eV": -0.04, "by_the_learned_potential_alone": {"barrier_in_all_three_directions_eV": 0.16, "energies_along_the_limiting_hop_without_size_correction_eV": [0.0, 0.08, 0.16, 0.2, 0.17, 0.06, 0.0], "limiting_hop_bows_by_Å": 0.1}}, "structure": {"cell": {"a": 5.666}, "sites": [["Zn", "4a", 0, 0, 0], ["Se", "4c", 0.25, 0.25, 0.25]], "relaxed_in": "r²SCAN", "starting_structure": "a measured one from the Crystallography Open Database"}, "ground_state": {"method": "r²SCAN", "program": "dft", "energy_above_hull_meV_per_atom": 0, "magnetic_order": "none"}, "notes_on_the_results": {"notes": ["As the potential relaxes it, without DFT, the interstitial is a pair of Se atoms 2.38 Å apart, in place of one on a site of Se.", "The interstitial and the saddle were both started with a spin, and ended with none.", "On the potential's interstitial and saddle, r²SCAN found forces of 0.07 eV/Å (rms). Relaxing them in r²SCAN moved atoms by up to 0.11 Å. That took 1 step for the interstitial and 1 step for the saddle.", "The easiest path takes 0.08 eV, by a calculation that rests partly on structures which only the potential relaxed.", "In the supercell the potential has 0.20 eV for the saddle that limits its own easiest path, and on the same structures, with no atom moved, a second potential, PET-OMat, has 0.09 eV.", "The search follows a limited number of forms and hops, and can miss a lower path. Of 7 candidate hops, 4 were followed to a saddle, and 2 of those proved to be several hops in a row."]}, "run_times": {"this_property": ["The learned potential PET-MAD, relaxations and nudged elastic bands for an interstitial's hops (55 atoms, at least 4 paths, minima and saddles relaxed again with 325 atoms): 3.3 min on 16 vCPUs (AMD EPYC).", "The learned potential PET-MAD, finite-difference Hessian to precondition DFT's steps, 3 runs (55 atoms): 32 to 34 s each on 4 vCPUs, summing to 98 s.", "r²SCAN single point, 6 runs (55 atoms, 1 k-point, spin-polarised): 3.2 to 4.6 min each on 4 vCPUs (Intel Xeon), summing to 25 min.", "Together these used 2.6 vCPU-hours."]}}